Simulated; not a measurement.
{"formula": "K3Nb2AsSe11", "space_group": "Cc", "property": "an insulator's quasiparticle gap, as photoemission measures it", "method": {"name": "G₀W₀, starting from the crystal as relaxed in r²SCAN+rVV10", "program": "dft", "settings": {"start": "HSE06"}, "as_run": ["G₀W₀ from HSE06, by the DFT code, on the structure that r²SCAN+rVV10 relaxed in the DFT code, with the screening's full dependence on frequency and without spin–orbit coupling or phonons."], "by_quantity": ["band gap, least direct gap: G₀W₀ from HSE06"], "in_general": "One step of many-body perturbation theory corrects a starting functional's band edges for screened exchange and correlation. Excitons, phonons and spin–orbit coupling, which usually lower absorption edges, are left out. Started from r²SCAN it averaged 0.1 eV above 24 simple solids' measured gaps, and started from HSE06 0.3, scattering by 0.2. From r²SCAN, shallow filled d levels left gaps too narrow, by 1.4 eV in CuCl and 0.5 in ZnO, probably partly because our basis is incomplete. The DFT code calculates the quasiparticle levels. Our own scripts extrapolate them in plane waves and k-points, interpolate the corrections onto the crystal's denser bands, and for heavy atoms may estimate spin–orbit coupling from its effect in r²SCAN."}, "notes": ["G₀W₀ from HSE06, by the DFT code, on the structure that r²SCAN+rVV10 relaxed in the DFT code, with the screening's full dependence on frequency and without spin–orbit coupling or phonons."], "caution": "Some of these results are doubtful; see the notes after them.", "values": {"band_gap_by_G₀W₀_from_HSE06_in_eV": 2.51, "least_direct_gap_by_G₀W₀_from_HSE06_in_eV": 2.56, "excess_of_the_least_direct_gap_over_the_band_gap_by_G₀W₀_from_HSE06_in_eV": 0.05}, "structure": {"cell": {"a": 14.928, "b": 12.868, "c": 9.944, "beta": 100.68}, "sites": [["K", "4a", 0, 0.0687, 0], ["K", "4a", 0.1174, 0.4192, 0.7527], ["K", "4a", 0.2453, 0.0758, 0.6643], ["Nb", "4a", 0.1996, 0.2265, 0.2715], ["Nb", "4a", 0.3851, 0.2927, 0.0865], ["As", "4a", 0.4619, 0.1501, 0.8164], ["Se", "4a", 0.0391, 0.1704, 0.6717], ["Se", "4a", 0.0881, 0.3115, 0.0707], ["Se", "4a", 0.1184, 0.3494, 0.4265], ["Se", "4a", 0.127, 0.0751, 0.3305], ["Se", "4a", 0.2031, 0.2017, 0.0107], ["Se", "4a", 0.2995, 0.4658, 0.0251], ["Se", "4a", 0.3088, 0.4064, 0.2503], ["Se", "4a", 0.3334, 0.2465, 0.4824], ["Se", "4a", 0.3695, 0.1548, 0.293], ["Se", "4a", 0.393, 0.3168, 0.8251], ["Se", "4a", 0.3957, 0.0916, 0.0096]], "relaxed_in": "r²SCAN+rVV10", "starting_structure": "a measured one from the Crystallography Open Database"}, "notes_on_the_results": {"notes": ["Band gap by G₀W₀: 2.51 eV, indirect, from a point near k = (0, 0.6, 0) to the zone-boundary point k = (1, 0, −0.5). The least direct gap is 2.56 eV, at a point near k = (0.6, 0.07, 0.4). Other k-points, in another valley or along a flat band, lie so near an edge in energy that whether the gap is direct is too close to tell. Taken at face value, the valence band is 0.01 eV lower at a point near k = (0.4, 0, 0.38) than at a point near k = (0, 0.6, 0), and the conduction band is 0.02 eV higher at a point near k = (0.1, 0.5, −0.43) than at the zone-boundary point k = (1, 0, −0.5). Here k is in the reciprocal axes of the conventional cell.", "In HSE06, G₀W₀'s two edge states lie 1.96 eV apart. With bare exact exchange in place of HSE06's exchange and correlation they would lie 7.5 eV apart, so screening takes back 5.0 eV. The quasiparticles' weights Z are 0.77 at the top and 0.78 at the bottom.", "Convergence: 4 k-points, with the screening and the empty bands cut off at 100 eV, give an unconverged 2.46 eV. Extrapolating the mesh, from 2 and 4 points, changes that by +0.05 eV. Extrapolating the basis, by runs with harder PAW files and cutoffs of up to 260 eV on a coarser mesh, from r²SCAN, and by a remainder that is fitted to higher cutoffs in small cells, changes it by 0.00 eV. An edge lies between the mesh's points, where the correction is interpolated. The numerical error is about ±0.07 eV, mostly from the basis.", "Spin–orbit coupling narrows r²SCAN's gap by 0.03 eV."], "on_the_method": {"caveats": ["An edge lies between the mesh's points, where the correction is interpolated. The numerical error is about ±0.07 eV, mostly from the basis."], "uncertainty_of_the_calculation": {"band gap": "0.07 eV"}}}, "run_times": {"this_calculation": ["G₀W₀@HSE06 quasiparticle energies with their ground state (34 atoms, 2 k-points, 2,375 bands, 100 eV screening cutoff): 90 s on 16 vCPUs (AMD EPYC).", "G₀W₀@HSE06 quasiparticle energies with their ground state (34 atoms, 4 k-points, 2,375 bands, 100 eV screening cutoff): 64 s on 60 vCPUs (AMD EPYC).", "G₀W₀@r²SCAN quasiparticle energies with their ground state, 2 runs (34 atoms, 1 k-point): 31 s (2,537 bands, 105 eV screening cutoff) and 40 s (2,375 bands, 100 eV screening cutoff) on 16 vCPUs.", "G₀W₀@r²SCAN quasiparticle energies with their ground state, 2 runs (34 atoms, 1 k-point): 46 s (4,761 bands, 165 eV screening cutoff) and 3.2 min (9,179 bands, 260 eV screening cutoff) on 60 vCPUs (AMD EPYC).", "r²SCAN single point (34 atoms, 12 k-points): 25 s on 4 vCPUs (AMD EPYC).", "r²SCAN single point (34 atoms, 45 k-points): 68 s on 16 vCPUs (Intel Xeon).", "r²SCAN single point with band energies, 4 runs (34 atoms, 12 k-points): from 13 s (bands at 3 k-points) to 2.0 min (bands at 45 k-points) on 16 vCPUs, summing to 4.4 min.", "r²SCAN+SOC single point with band energies (34 atoms, 12 k-points, with a search for the band edges over many further k-points): 1.8 min on 16 vCPUs (AMD EPYC).", "Together these used 7.7 vCPU-hours."]}}